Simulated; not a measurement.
{"formula": "Cu6IO8Br", "space_group": "Fm-3m", "property": "Bader charges", "method": {"name": "r²SCAN, with Bader's analysis of the density", "program": "our DFT code", "known_error": "In our tests on over 100 crystals, our DFT code's and VASP's mean charges of an element differed by 0.01 e in the median, and by about 0.3 e at most, in perchlorates, where our DFT code's match a calculation with all the electrons."}, "notes": ["A Bader charge is not an oxidation state: in a salt it's usually smaller, and in an alloy it also counts how the atoms share the space.", "Our own script averages the atoms' charges, and gives any maximum of the density on a bond between two like atoms of a non-metal or metalloid to those atoms.", "The values leave out spin–orbit coupling.", "The remaining notes are on the crystal's structure and ground state.", "r²SCAN can choose the wrong magnetic order, or give one to a crystal that really has none."], "caution": "The crystal's structure or ground state is in some doubt; see the notes after the results.", "values": {"mean_charges_e": {"Cu": 1.16, "I": 2.33, "Br": -0.71, "O": -1.07}, "mean_basin_volumes_Å3": {"Cu": 10.7, "I": 13.6, "Br": 31.8, "O": 11.0}}, "structure": {"cell": {"a": 9.248}, "sites": [["Cu", "24d", 0, 0.25, 0.25], ["I", "4a", 0, 0, 0], ["Br", "4b", 0.5, 0.5, 0.5], ["O", "32f", 0.141, 0.141, 0.141]], "relaxed_in": "r²SCAN", "starting_structure": "a calculated one, made by putting other elements into a structure from the Materials Project or the Crystallography Open Database and relaxing it with the learned potential PET-OMat"}, "ground_state": {"method": "r²SCAN", "program": "our DFT code", "energy_above_hull_meV_per_atom": 6, "magnetic_order": "antiferromagnetic"}, "notes_on_the_results": {"notes": ["The remaining notes are on the crystal's structure and ground state.", "In its magnetic order, a distortion shifts atoms by up to 0.06 Å, which is averaged out in the structure that is given.", "Without a U, the gap in r²SCAN of a compound with moments on an open d shell can be several times too narrow."]}, "run_times": {"this_property": ["Our DFT code, r²SCAN single point with Bader charges (32 atoms, 216 k-points, spin-polarised): 96 s on 16 vCPUs (Intel Xeon)."]}}